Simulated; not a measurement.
{"formula": "VWO4", "space_group": "P-1", "property": "lattice thermal conductivity", "of": {"temperature_K": 600}, "method": {"name": "the phonons' Boltzmann equation with three-phonon, four-phonon and isotope scattering but none by spins, and wave-like tunnelling between branches, on forces from r²SCAN+U", "program": "The DFT code, phono3py 4.13 and FourPhonon 1.3, with our own scripts for the force constants", "known_error": "Our test against measurement left out runs that failed such a check."}, "notes": ["The crystal is taken as perfectly ordered, and any mixing of its elements on one kind of site, as in a solid solution, would usually lower the conductivity, and greatly if their masses differ widely.", "The forces are those of the antiferromagnetic state that was calculated, at 0 K. Heat that the spins carry is left out, and so is their scattering of phonons. That scattering would lower the lattice's part, above all where the spins are disordered. In our test at 300 K, MnF₂, MnO and MnTe, and NiO and Fe₂O₃ with a U, came out at 0.7 to 1.4 times their measured conductivities, but Cr₂O₃ at 3.4 times.", "Wavevectors q are in the reciprocal axes of the conventional cell.", "The values leave out spin–orbit coupling.", "The remaining notes are on the crystal's structure and ground state.", "The gap in r²SCAN+U may be too narrow, but a U on Mo or W can also open a gap in a crystal that is really a metal.", "The magnetic orders were compared without spin–orbit coupling, which is strong on W, and can change which is lowest.", "r²SCAN+U can choose the wrong magnetic order, or give one to a crystal that really has none."], "caution": "Some of these results are doubtful; see the notes after them.", "values": {"conductivity_W_per_m_K": null}, "structure": {"cell": {"a": 4.61, "b": 5.147, "c": 5.496, "alpha": 88.43, "beta": 90.14, "gamma": 89.74}, "sites": [["V", "2i", -0.0075, 0.2546, 0.1525], ["W", "2i", 0.4984, 0.7566, 0.3334], ["O", "2i", 0.2255, 0.5899, 0.1257], ["O", "2i", 0.2298, 0.0967, 0.8717], ["O", "2i", 0.2743, 0.0787, 0.3769], ["O", "2i", 0.2853, 0.5924, 0.621]], "relaxed_in": "r²SCAN+U (U = 1 eV on V and 3 eV on W)", "starting_structure": "a calculated one from the Open Quantum Materials Database"}, "ground_state": {"method": "r²SCAN+U", "program": "dft", "energy_above_hull_meV_per_atom": 35, "magnetic_order": "antiferromagnetic"}, "notes_on_the_results": {"notes": ["The conductivity isn't settled, since the fitted force constants miss the cubic forces by 28.1%, where the limit is 25%. That is a failure of the fit, which in a magnet or a metal can come of the electrons changing their state as the atoms move.", "The solution itself came to 6.24 W/(m K), as a mean over directions. That and the figures below may be far off, and count as no values. The force constants were fitted to the forces in 70 randomly displaced supercells, with Born charges found by perturbation theory with PBEsol+U, on the crystal as relaxed in that, with a U of 2.4 eV on V and 6.2 eV on W.", "By direction, the solution came to 6.03 W/(m K) along a, 7.16 along b and 5.51 along c.", "The heat capacity is 3.51 MJ/(m³ K). In displacements as large as classical thermal motion's, the cubic forces are 21% of the harmonic ones. The strongest bonds set that figure, which says little of a loosely held atom. Over all the modes, most of which carry little heat, the phonons' widths are on average 2.9% of their frequencies. Four-phonon collisions make 5% of the scattering of those that carry the heat.", "Half of the heat is carried by phonons below 71 cm⁻¹, and nine tenths below 250, in a spectrum that reaches 806. Half is carried by free paths of over 29 nm, in modes that hold 0.75% of the heat capacity. Half is carried by phonons that are faster than 3.1 km/s, and half by those that live longer than 7.5 ps. These medians follow whichever modes still carry the heat, so more scattering can raise them.", "By frequency, in steps of 50 cm⁻¹ from zero, the shares of the heat are 29, 39, 13, 5, 4, 3 and 2%, with 5% above 350. By branch, counted from the lowest at each wavevector, the first 6 carry 27, 27, 24, 4, 3 and 3%, and the other 30 together 14%.", "These are the 8 modes with the largest shares of the heat on this mesh of 729 wavevectors, each with its number of equivalent wavevectors, its frequency, speed and lifetime, and their joint share: branch 3 at q = (0, 1/9, 0), ×2, 51 cm⁻¹, 6.9 km/s, 21 ps, 2.7%; branch 3 at q = (1/9, 0, 0), ×2, 48 cm⁻¹, 5.9 km/s, 23 ps, 2.5%; branch 3 at q = (0, 0, 1/9), ×2, 45 cm⁻¹, 6.5 km/s, 21 ps, 2.2%; branch 2 at q = (0, 1/9, 0), ×2, 28 cm⁻¹, 4.0 km/s, 41 ps, 1.8%; branch 2 at q = (1/9, 0, 0), ×2, 33 cm⁻¹, 4.0 km/s, 31 ps, 1.6%; branch 1 at q = (0, 1/9, 1/9), ×2, 37 cm⁻¹, 3.7 km/s, 46 ps, 1.4%; branch 1 at q = (0, 1/9, 0), ×2, 22 cm⁻¹, 3.1 km/s, 55 ps, 1.4%; branch 1 at q = (0, 0, 1/9), ×2, 21 cm⁻¹, 3.1 km/s, 55 ps, 1.4%. The modes nearest Γ also stand for the longer waves that the mesh misses, so their shares, and those of the lowest frequencies, depend on the mesh.", "It would be 5% higher without four-phonon scattering, the same with one isotope of each element, and the same by relaxation times. Tunnelling between modes gives 8% of it, or 0.53 W/(m K), which is left out of the shares of the heat above. Our own correction for the longest sound waves, which phono3py's mesh samples poorly, gives 13% of the conductivity. In grains of 100 nm, whose walls scatter every phonon, it is 4.54 W/(m K), or 73% as much. That includes 0.53 W/(m K) of tunnelling, which was calculated again with the walls' scattering added to the modes' widths. Of the heat in those grains, tunnelling aside, half is carried below 90 cm⁻¹ and nine tenths below 304, and the lowest three branches carry 68%. With tunnelling, the conductivity within such a grain is 4.27 W/(m K) along a, 5.32 along b and 4.03 along c. Tunnelling isn't calculated again for the mean values without four-phonon scattering and with one isotope of each element, but is held at 0.53 W/(m K).", "By the fitted force constants, the lowest optical mode at Γ is 127 cm⁻¹, moving the atoms mostly along a, with 88% of its kinetic energy on W; and the lowest mode of the waves that double the cell, at q = (0, 0, 1/2), is 75 cm⁻¹, moving the atoms mostly along b, with 82% of its kinetic energy on W and 11% on O. A mode can be low because its atoms are heavy, so these shares needn't show which atom is held most loosely.", "A separate calculation of its harmonic spectrum, by frozen waves, found no imaginary mode at its own wavevectors.", "The remaining notes are on the crystal's structure and ground state.", "The crystal lies 35 meV per atom above another structure of this formula, one built by analogy with a form of CrWO₄, in space group Cmmm.", "A U works against bonds between atoms of Mo or W, and favours moments in their place. In this crystal, atoms of Mo or W have moments, and their polyhedra share edges or faces. Not all such neighbours really bond. But if these do, their moments, their couplings and the gap may be false, and a form with shorter bonds may be more stable. An oxide may also seem much more stable than it is: of 36 with such moments, the U lowered the energy above the hull in 28, and by over 100 meV per atom in 11."]}, "run_times": {"this_property": ["Drawing of randomly displaced supercells: 3 s on 4 vCPUs (AMD EPYC).", "r²SCAN+U single point, 74 runs (spin-polarised): from 40 s (72 atoms, 8 k-points) to 3.6 min (120 atoms, 12 k-points) on 16 vCPUs (AMD EPYC), summing to 2.2 h.", "PBEsol+U single point, 4 runs (24 atoms, spin-polarised): from 14 s (24 k-points, light settings) to 66 s (40 k-points) on 4 vCPUs (Intel Xeon), summing to 2.0 min.", "PBEsol+U single point (24 atoms, 160 k-points, spin-polarised): 18 s on 16 vCPUs (AMD EPYC).", "PBEsol+U search for the lowest filling of the orbitals, 2 runs (24 atoms, 12 k-points, spin-polarised, light settings): 10 to 98 s each on 4 vCPUs.", "PBEsol+U relaxation (24 atoms, 40 k-points, spin-polarised, 8 steps): 24 s on 16 vCPUs (AMD EPYC).", "PBEsol+U single point with band energies, 2 runs (24 atoms, 160 k-points, spin-polarised): 21 s (bands at 23 k-points) and 23 s (bands at 101 k-points) on 16 vCPUs (AMD EPYC).", "PBEsol+U DFPT permittivity and Born charges with their ground state (24 atoms, 96 k-points, further k-points of its own for the field's response, spin-polarised): 93 s on 16 vCPUs (AMD EPYC).", "phono3py and FourPhonon, phonon Boltzmann transport with three-phonon scattering and randomly sampled four-phonon processes, after a fit of force constants to given forces (12 atoms, 729 three-phonon q-points): 6.5 min on 16 vCPUs (AMD EPYC).", "Together these used 38 vCPU-hours."]}}